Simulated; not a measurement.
{"material": "GaS on ZrNCl", "family": "stacked monolayers of unlike semiconductors", "design": {"first": "ZrNCl", "second": "GaS"}, "what": "The band offsets of one monolayer on another. The barrier for an electron is the second sheet's conduction edge less the first's, and for a hole the first's valence edge less the second's. Where a sheet's two faces are of different elements, the one named last faces the other sheet. A polar sheet's free structure may be given either way up. No sheet's stability was tested. Structures are Cartesian, in Å.", "method": "Each free sheet is relaxed in r²SCAN+rVV10 within its structure type, after a rough relaxation in PBEsol. Its band edges against the vacuum are HSE06's, with r²SCAN's shift by spin–orbit coupling. A slightly strained common cell, relaxed in r²SCAN+rVV10, adds the dipole that joining makes. It stands for a twisted or incommensurate stack, on which the spacing and binding depend. The sheets' mixing of states and screening of each other are left out, as are excitons, and an alloy is one ordered cell. All is in VASP, without spin polarisation.", "check_against_measurements": {"summary": "No barrier for electrons was scored against a measurement in this family. Five between dichalcogenides of Mo, W or Pt were missed by 0.07 eV on average (Baranowski 2017, Li 2021, Catanzaro 2023, Zhao 2024, Zhang 2025). The one that was found for another sheet, from MoS₂ into BN, is converted from two measurements for holes that disagree (Xing 2020, Huberich 2026), and the calculation is 1.3 eV under their mean. The barrier for holes failed its check, mostly through doubtful measurements that it missed by up to 2.8 eV, as from WSe₂ into SnS₂ (Zribi 2019). It was 0.4 to 0.5 eV too small into BN from three dichalcogenides (Ulstrup 2019, Sushko 2020, Magorrian 2022), and 0.4 too large from MoSe₂ into PbI₂ (Xiao 2020). From WS₂ into GaS it is 0.97 eV, against 0.58 for stoichiometric GaS and 0.92 for a sulphur-poor film (Lu 2021). The least change below is a guess from those misses. No binding energy was checked.", "properties": {"barrier for electrons": {"bar": "unchecked", "least_change_taken_as_resolved": "0.6 eV"}}, "failed": {"barrier for holes": "an error in a change of 1.12 eV, against a bar of 0.35 and 1.07 for predicting no change, mostly through three doubtful measurements among nine"}}, "first": {"name": "ZrNCl", "formula": "ZrNCl", "structure_type": "like β-ZrNCl", "edges_against_the_facing_vacuum_eV": {"r2SCAN": {"valence": -6.923, "conduction": -4.716}, "HSE06": {"valence": -7.365, "conduction": -4.481}, "HSE06_with_spin_orbit_shift": {"valence": -7.365, "conduction": -4.483}}, "edges_in_this_cell's_zone": ["Γ", "K"], "gap_eV": 2.881, "least_direct_gap_eV": 3.187, "vacuum_rise_from_far_to_facing_side_eV": -0.0, "before_relaxing": {"symbols": ["Cl", "Zr", "N", "N", "Zr", "Cl"], "cell": [[3.62, 0.0, 0.0], [-1.81, 3.135012, 0.0], [0.0, 0.0, 20.143708]], "positions": [[1.81, 1.045004, 7.0], [0.0, 0.0, 8.771854], [-0.0, 2.090008, 9.221854], [0.0, 0.0, 10.921854], [-0.0, 2.090008, 11.371854], [1.81, 1.045004, 13.143708]]}, "relaxed": {"symbols": ["Cl", "Zr", "N", "N", "Zr", "Cl"], "cell": [[3.605669, 0.0, 0.0], [-1.802835, 3.122601, 0.0], [0.0, 0.0, 20.232315]], "positions": [[1.802835, 1.040867, 7.0], [0.0, -0.0, 8.803427], [0.0, 2.081734, 9.259078], [0.0, -0.0, 10.973237], [0.0, 2.081734, 11.428889], [1.802835, 1.040867, 13.232315]]}}, "second": {"name": "GaS", "formula": "GaS", "structure_type": "like GaSe, with pairs of bonded cations", "edges_against_the_facing_vacuum_eV": {"r2SCAN": {"valence": -6.477, "conduction": -3.628}, "HSE06": {"valence": -6.811, "conduction": -3.51}, "HSE06_with_spin_orbit_shift": {"valence": -6.807, "conduction": -3.509}}, "edges_in_this_cell's_zone": ["0.34 Å⁻¹ from Γ", "M"], "gap_eV": 3.297, "least_direct_gap_eV": 3.82, "vacuum_rise_from_far_to_facing_side_eV": 0.0, "before_relaxing": {"symbols": ["S", "Ga", "Ga", "S"], "cell": [[3.4958, 0.0, 0.0], [-1.7479, 3.027452, 0.0], [0.0, 0.0, 18.517846]], "positions": [[0.0, 2.018301, 7.0], [0.0, 0.0, 8.038923], [0.0, 0.0, 10.478923], [0.0, 2.018301, 11.517846]]}, "relaxed": {"symbols": ["S", "Ga", "Ga", "S"], "cell": [[3.574396, 0.0, 0.0], [-1.787198, 3.095518, 0.0], [0.0, 0.0, 18.595889]], "positions": [[-0.0, 2.063679, 7.0], [-0.0, 0.0, 8.078039], [-0.0, 0.0, 10.51785], [-0.0, 2.063679, 11.595889]]}}, "alignment": "type II, with electrons in ZrNCl and holes in GaS, 2.28 eV apart", "barriers_from_first_into_second_eV": {"electron": 1.021, "hole": -0.605}, "stack": {"principal_strains": [[-0.0043, -0.0043], [0.0044, 0.0044]], "spacing_A": 3.38, "rigid_binding_meV_per_A2": 12.57, "rise_of_second_sheet_by_the_dipole_eV": 0.047, "before_relaxing": {"symbols": ["Cl", "Zr", "N", "N", "Zr", "Cl", "Cl", "Zr", "N", "N", "Zr", "Cl", "Cl", "Zr", "N", "N", "Zr", "Cl", "Cl", "Zr", "N", "N", "Zr", "Cl", "Cl", "Zr", "N", "N", "Zr", "Cl", "Cl", "Zr", "N", "N", "Zr", "Cl", "Cl", "Zr", "N", "N", "Zr", "Cl", "S", "Ga", "Ga", "S", "S", "Ga", "Ga", "S", "S", "Ga", "Ga", "S", "S", "Ga", "Ga", "S", "S", "Ga", "Ga", "S", "S", "Ga", "Ga", "S", "S", "Ga", "Ga", "S"], "cell": [[9.498424, 0.0, 0.0], [4.749212, 8.225876, 0.0], [0.0, 0.0, 28.167204]], "positions": [[7.463047, 5.092208, 7.0], [8.141506, 7.050751, 8.803427], [9.498424, 5.483917, 9.259078], [8.141506, 7.050751, 10.973237], [9.498424, 5.483917, 11.428889], [7.463047, 5.092208, 13.232315], [10.855341, 3.917083, 7.0], [11.533801, 5.875626, 8.803427], [3.392294, 4.308792, 9.259078], [11.533801, 5.875626, 10.973237], [3.392294, 4.308792, 11.428889], [10.855341, 3.917083, 13.232315], [4.749211, 2.741958, 7.0], [5.427671, 4.7005, 8.803427], [6.784588, 3.133667, 9.259078], [5.427671, 4.7005, 10.973237], [6.784588, 3.133667, 11.428889], [4.749211, 2.741958, 13.232315], [8.141506, 1.566833, 7.0], [8.819965, 3.525375, 8.803427], [10.176883, 1.958542, 9.259078], [8.819965, 3.525375, 10.973237], [10.176883, 1.958542, 11.428889], [8.141506, 1.566833, 13.232315], [2.035376, 0.391708, 7.0], [2.713835, 2.35025, 8.803427], [4.070753, 0.783417, 9.259078], [2.713835, 2.35025, 10.973237], [4.070753, 0.783417, 11.428889], [2.035376, 0.391708, 13.232315], [10.176882, 7.442459, 7.0], [6.10613, 1.175125, 8.803427], [12.212259, 7.834167, 9.259078], [6.10613, 1.175125, 10.973237], [12.212259, 7.834167, 11.428889], [10.176882, 7.442459, 13.232315], [4.070753, 6.267333, 7.0], [0.0, 0.0, 8.803427], [6.10613, 6.659042, 9.259078], [0.0, 0.0, 10.973237], [6.10613, 6.659042, 11.428889], [4.070753, 6.267333, 13.232315], [9.808424, 5.653917, 21.167204], [11.165342, 7.220751, 20.089165], [11.165342, 7.220751, 17.649354], [9.808424, 5.653917, 16.571315], [9.129965, 2.128542, 21.167204], [10.486883, 3.695375, 20.089165], [10.486883, 3.695375, 17.649354], [9.129965, 2.128542, 16.571315], [6.41613, 4.478792, 21.167204], [7.773047, 6.045626, 20.089165], [7.773047, 6.045626, 17.649354], [6.41613, 4.478792, 16.571315], [5.737671, 0.953416, 21.167204], [7.094589, 2.52025, 20.089165], [7.094589, 2.52025, 17.649354], [5.737671, 0.953416, 16.571315], [3.023835, 3.303667, 21.167204], [4.380753, 4.8705, 20.089165], [4.380753, 4.8705, 17.649354], [3.023835, 3.303667, 16.571315], [7.094588, 8.004167, 21.167204], [3.702294, 1.345125, 20.089165], [3.702294, 1.345125, 17.649354], [7.094588, 8.004167, 16.571315], [13.200718, 6.829042, 21.167204], [0.31, 0.17, 20.089165], [0.31, 0.17, 17.649354], [13.200718, 6.829042, 16.571315]]}, "relaxed": {"symbols": ["Cl", "Zr", "N", "N", "Zr", "Cl", "Cl", "Zr", "N", "N", "Zr", "Cl", "Cl", "Zr", "N", "N", "Zr", "Cl", "Cl", "Zr", "N", "N", "Zr", "Cl", "Cl", "Zr", "N", "N", "Zr", "Cl", "Cl", "Zr", "N", "N", "Zr", "Cl", "Cl", "Zr", "N", "N", "Zr", "Cl", "S", "Ga", "Ga", "S", "S", "Ga", "Ga", "S", "S", "Ga", "Ga", "S", "S", "Ga", "Ga", "S", "S", "Ga", "Ga", "S", "S", "Ga", "Ga", "S", "S", "Ga", "Ga", "S"], "cell": [[9.498424, 0.0, 0.0], [4.749212, 8.225876, 0.0], [0.0, 0.0, 28.209166]], "positions": [[7.462249, 5.092479, 7.0], [8.141385, 7.050519, 8.80593], [9.498283, 5.483936, 9.266491], [8.142141, 7.050838, 10.982561], [9.497956, 5.483669, 11.443614], [7.465778, 5.095188, 13.246474], [10.855505, 3.91633, 7.000009], [11.53364, 5.875954, 8.806081], [3.392426, 4.30907, 9.265836], [11.532943, 5.875422, 10.982878], [3.392795, 4.309191, 11.441381], [10.854414, 3.91533, 13.251253], [4.7492, 2.741978, 7.000198], [5.427429, 4.701022, 8.805838], [6.784727, 3.133595, 9.265886], [5.428318, 4.69925, 10.981933], [6.784541, 3.132977, 11.441269], [4.750478, 2.742437, 13.252332], [8.14133, 1.566301, 7.000271], [8.820362, 3.525325, 8.806082], [10.176663, 1.958282, 9.267009], [8.820145, 3.525505, 10.982932], [10.177024, 1.958095, 11.442304], [8.137773, 1.563952, 13.245501], [2.034997, 0.392124, 7.000291], [2.713468, 2.349784, 8.805861], [4.070607, 0.783479, 9.265867], [2.714666, 2.351051, 10.982126], [4.070529, 0.78383, 11.44099], [2.032149, 0.396354, 13.238397], [10.177469, 7.443002, 7.000001], [6.106805, 1.175127, 8.805768], [12.212583, 7.834001, 9.267039], [6.105389, 1.175291, 10.981679], [12.212392, 7.834318, 11.442097], [10.177873, 7.443162, 13.250361], [4.071415, 6.26737, 7.000283], [-5.1e-05, 0.000108, 8.807555], [6.106099, 6.659552, 9.267089], [-0.000471, 0.000158, 10.982485], [6.105878, 6.659307, 11.441279], [4.073627, 6.263211, 13.238194], [9.809805, 5.655148, 21.209027], [11.166494, 7.222312, 20.136494], [11.164392, 7.222013, 17.694245], [9.80865, 5.653166, 16.620635], [9.128943, 2.130053, 21.207123], [10.489735, 3.697404, 20.137887], [10.489599, 3.697122, 17.694605], [9.133474, 2.130742, 16.627557], [6.417269, 4.47925, 21.208825], [7.776066, 6.04477, 20.138462], [7.775797, 6.044821, 17.696253], [6.41343, 4.478006, 16.626096], [5.737087, 0.952243, 21.208949], [7.091034, 2.522369, 20.138697], [7.091512, 2.521938, 17.694895], [5.739513, 0.953077, 16.620636], [3.023655, 3.303423, 21.209067], [4.381139, 4.870981, 20.139355], [4.381448, 4.869196, 17.696125], [3.023069, 3.304028, 16.621376], [7.093391, 8.003381, 21.207647], [3.701843, 1.339952, 20.138219], [3.702838, 1.341875, 17.69427], [7.096177, 7.999055, 16.632976], [13.200529, 6.828635, 21.209166], [0.305873, 0.170144, 20.138673], [0.306897, 0.170481, 17.697533], [13.198597, 6.832387, 16.633443]]}}, "run_times": ["r²SCAN+rVV10 relaxation of a free sheet in VASP, on 9×9 k-points, 2 runs (4 to 6 atoms): 364 to 599 s each on 16 vCPUs (AMD EPYC).", "r²SCAN and HSE06 bands of a free sheet in VASP, on 18×18 k-points, 2 runs (4 to 6 atoms): 616 s each on 16 vCPUs (AMD EPYC).", "r²SCAN bands of a free sheet with spin–orbit coupling in VASP, on 36×36 k-points, 2 runs (4 to 6 atoms): 454 to 1,015 s each on 16 vCPUs (AMD EPYC).", "r²SCAN+rVV10 search for the stack's spacing in VASP, on 3×3 k-points (70 atoms): 2,365 s on 16 vCPUs (AMD EPYC).", "r²SCAN+rVV10 relaxation of the stack in VASP, on 3×3 k-points (70 atoms): 2,343 s on 16 vCPUs (AMD EPYC).", "r²SCAN+rVV10 energy and dipole of the stack in VASP, on 3×3 k-points (70 atoms): 2,861 s on 16 vCPUs (AMD EPYC).", "r²SCAN+rVV10 energy and dipole of the stack's lower sheet in VASP, on 3×3 k-points (42 atoms): 1,080 s on 16 vCPUs (Intel Xeon).", "r²SCAN+rVV10 energy and dipole of the stack's upper sheet in VASP, on 3×3 k-points (28 atoms): 797 s on 16 vCPUs (Intel Xeon)."]}